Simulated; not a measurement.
{"material": "amorphous SiO₂/largely crystalline HfO₂ with an oxide layer of 50% La and 50% Zr, at 3.6×10¹⁴ cations/cm²", "family": "thinner and thicker dipole layers between amorphous silica and largely crystalline hafnia", "design": {"dopant": "La", "codopant": "Zr", "share": 50, "cations": 4}, "added_cations_1e14_per_cm2": {"La": 1.81, "Zr": 1.81}, "method": "Learned potentials made this structure. NEP89 quenched the two films, and PET-MAD relaxed them, and then, with every mass set to 25 u, melted the middle of the stack at 5000 K, held it at 3200 K for 4.5 ps, cooled it to 1400 K in 9 ps and then to 100 K, and relaxed it. r²SCAN at 500 eV (PAW, Γ point, dipole correction) then relaxed it for up to 12 steps, towards 0.12 eV/Å. Atoms tagged 0 stayed where the potentials put them, and those tagged 2 moved as one body. The undoped stacks' and crystalline oxides' values were calculated beforehand in the DFT code, with the same PAW files. A threshold shift is the vacuum step of a blank, which is the same stack with a layer of HfO₂, less this stack's. The blank's layer has as many cations as this one. What HSE06 adds to the blank is taken from a blank with eight. No cell was tested for whether bonds still join the silica to the hafnia.", "check_against_measurements": "At this dose the method failed its check. With La, Al and Y, mean shifts from the blank were 0.165 V off, where predicting no shift gives 0.166, though the three came out in the measured order. From the stack with no layer, which wasn't the check's zero, they were 0.05 V off. The measured values were interpolated or scaled from other doses, and the other elements and quantities are unchecked at this one. Measured with La alone, in other stacks: −55 mV for each 10¹⁴/cm² (Suarez-Segovia et al., IEEE Electron Device Letters), and −0.35 V from a cap of unknown dose (Sato et al., VLSI Symposium 2008). No measured shift was compared for Zr.", "limits": "There is no silicon channel, gate metal or fixed charge, and the layer was put at the interface by hand. The potentials have no explicit long-range electrostatics. PET-MAD's energies favour large dipoles more than r²SCAN's do, so it probably exaggerates differences between layers. The slab's free faces can set its gap. The melt's height is fixed by an assumed volume for each oxide, which the added thickness mostly repeats.", "note": "This is one small glass. Its step scatters from glass to glass by 0.6 to 1.2 V, depending on the layer, so only the mean of many is a prediction. A state's shares are as the DFT code divides it among the atoms, and another division would give other shares.", "zero_of_the_shifts": "The blank only adds HfO₂ to HfO₂, which should shift nothing, yet its vacuum step lies 0.21 ± 0.05 V from that of the stack with no layer, for an unknown cause. So the zero of these shifts is unsure by about that much, and those from the blank were mostly more negative than the measured ones.", "threshold_shift_of_all_cells_V": {"mean": -0.257, "standard_error": 0.071, "cells": 127, "mean_from_the_stack_with_no_layer": -0.046}, "r2SCAN": {"vacuum_step_hafnia_less_silica_eV": 1.103, "slab_gap_eV": 1.957, "highest_filled_state_shares": {"O": 0.95, "Si": 0.0, "Hf": 0.04, "La": 0.0, "Zr": 0.0}, "lowest_empty_state_shares": {"O": 0.49, "Si": 0.51, "Hf": 0.0, "La": 0.0, "Zr": 0.0}, "threshold_shift_V": -2.506, "largest_force_left_eV_per_angstrom": 0.09, "dopants": {"La": {"effective_coordination_number": 4.35, "oxygen_bond_angstrom": 2.367, "share_of_its_oxygens_on_Si": 0.33, "share_of_its_oxygens_on_Hf": 0.67}, "Zr": {"effective_coordination_number": 5.0, "oxygen_bond_angstrom": 2.046, "share_of_its_oxygens_on_Si": 0.18, "share_of_its_oxygens_on_Hf": 0.73}}, "Si_O_Si_bridges": 45, "oxygens_on_one_Si": 5, "O_O_bonds": 0}, "structure_from_the_learned_potentials": {"cell_angstrom": [10.5, 10.5, 28.0], "elements": "O O O Si O Si Si Si Si O O O Si O O Si O O Si O Si O O Si O Si O Si O Si O O O O O Si O O Si O Si O O O O O O Si O O O O O O O Si O Si Si Si Si O Si O O O O O Si O O O O Hf O Hf Hf O O O O O O O O O Hf Hf O O O Hf O Hf O O O O Hf O Hf O O O Hf O Hf Hf O O O O Hf Hf Hf O Hf Hf O Hf O O O Hf Hf Hf O O O Hf O Hf O O O O O O O O Hf O O O La O Zr La O O Zr O O O O", "tags": "10100111100101111100001100001000111111010101001000010001111010110101010022122122122221112121112222212211211121221221111211112212122111212111122211111111111", "positions_angstrom": [[4.414, 6.664, 12.094], [8.64, 5.703, 7.564], [1.832, 9.67, 9.148], [5.654, 4.928, 6.755], [6.681, 10.021, 8.864], [5.968, 0.954, 9.154], [0.986, 4.022, 12.183], [3.996, 5.33, 11.26], [1.78, 4.927, 9.302], [6.353, 4.644, 8.201], [8.553, 8.902, 7.446], [1.014, 4.332, 10.555], [1.719, 0.686, 8.545], [7.999, 0.373, 12.403], [8.732, 4.913, 15.578], [9.156, 10.213, 11.548], [4.63, 0.516, 10.004], [0.137, 0.328, 11.801], [2.967, 1.622, 5.976], [2.766, 3.223, 5.665], [8.082, 9.222, 8.944], [2.188, 3.916, 8.034], [7.823, 7.858, 9.851], [1.459, 1.148, 11.484], [8.873, 7.211, 5.417], [7.969, 4.474, 8.411], [9.904, 9.843, 5.405], [2.728, 4.519, 6.619], [8.717, 6.085, 11.716], [0.227, 0.651, 5.946], [0.451, 7.987, 6.787], [4.494, 1.259, 5.483], [7.351, 3.775, 12.014], [9.032, 10.173, 9.869], [8.598, 4.356, 9.845], [2.829, 8.483, 9.212], [1.537, 1.558, 9.881], [5.128, 7.974, 14.453], [8.563, 2.838, 6.023], [1.531, 2.475, 12.407], [8.208, 5.837, 5.994], [6.599, 2.148, 10.057], [2.876, 1.287, 7.57], [4.982, 9.414, 12.356], [8.455, 3.114, 7.637], [5.592, 3.574, 5.889], [0.99, 5.168, 13.312], [9.53, 8.482, 6.233], [0.432, 0.506, 7.562], [6.58, 5.996, 5.946], [1.726, 0.815, 5.284], [3.124, 4.355, 12.193], [4.114, 5.325, 6.88], [0.811, 6.047, 8.573], [7.326, 1.817, 5.608], [8.13, 7.561, 11.453], [2.743, 0.175, 11.754], [4.102, 10.057, 11.194], [5.26, 7.822, 12.88], [1.43, 6.865, 7.321], [6.058, 3.104, 11.263], [1.761, 5.754, 6.17], [8.675, 4.517, 11.427], [3.078, 5.753, 9.938], [8.563, 4.352, 5.338], [5.254, 4.439, 10.739], [5.712, 1.647, 7.722], [3.894, 8.589, 10.317], [5.797, 2.002, 6.151], [9.25, 8.611, 11.928], [2.737, 7.598, 7.951], [9.898, 2.016, 5.642], [8.289, 3.07, 20.902], [9.763, 10.069, 22.287], [2.359, 7.975, 14.693], [9.764, 3.069, 22.287], [1.925, 8.319, 21.184], [6.824, 8.294, 19.015], [0.558, 4.817, 22.655], [3.038, 6.569, 20.899], [7.416, 3.076, 17.184], [5.759, 6.571, 20.706], [8.617, 1.32, 22.716], [3.366, 4.819, 22.714], [8.287, 6.572, 20.903], [4.785, 3.067, 16.63], [5.783, 3.094, 18.516], [3.542, 8.669, 16.159], [0.558, 8.32, 22.658], [8.101, 8.448, 15.297], [5.758, 10.069, 20.706], [5.558, 10.168, 18.559], [7.066, 4.729, 19.141], [0.632, 6.38, 18.515], [0.512, 3.068, 20.699], [5.807, 1.319, 22.662], [3.041, 3.069, 20.899], [8.618, 8.321, 22.716], [4.512, 3.068, 22.289], [1.009, 6.244, 16.597], [7.176, 1.32, 21.191], [3.365, 1.32, 22.712], [3.417, 1.712, 14.644], [4.69, 10.287, 16.139], [7.177, 4.82, 21.189], [9.208, 6.878, 18.046], [5.305, 6.834, 18.595], [0.808, 10.165, 18.436], [0.509, 10.068, 20.7], [9.479, 9.706, 17.689], [0.51, 6.57, 20.7], [8.619, 4.822, 22.715], [8.084, 8.312, 17.211], [7.174, 8.32, 21.192], [1.928, 4.817, 21.184], [1.864, 1.274, 19.135], [1.805, 6.134, 14.876], [3.391, 1.472, 16.636], [1.936, 2.784, 16.858], [4.509, 10.069, 22.29], [1.402, 8.271, 18.977], [6.592, 6.432, 17.034], [1.88, 4.87, 19.108], [4.927, 5.072, 16.178], [1.926, 1.32, 21.183], [9.763, 6.57, 22.287], [5.779, 4.198, 14.474], [5.807, 4.818, 22.66], [3.314, 4.85, 14.96], [4.51, 6.568, 22.29], [5.762, 3.068, 20.705], [8.332, 1.151, 17.394], [5.233, 2.296, 12.359], [4.31, 8.617, 18.331], [3.365, 8.319, 22.712], [4.511, 1.368, 18.462], [0.558, 1.32, 22.655], [7.031, 1.309, 19.064], [10.092, 1.598, 18.115], [8.289, 1.222, 15.407], [0.969, 3.07, 18.514], [3.037, 10.069, 20.9], [8.286, 10.07, 20.903], [5.806, 8.319, 22.665], [6.876, 10.021, 14.472], [6.804, 7.677, 12.379], [8.32, 5.028, 17.494], [8.01, 3.274, 14.441], [9.808, 3.71, 12.23], [2.169, 10.124, 16.916], [4.082, 3.256, 13.773], [10.014, 4.478, 18.336], [3.954, 6.766, 16.762], [6.97, 10.087, 17.126], [4.738, 4.886, 18.279]]}, "structure_after_r2SCAN": {"cell_angstrom": [10.5, 10.5, 28.0], "elements": "O O O Si O Si Si Si Si O O O Si O O Si O O Si O Si O O Si O Si O Si O Si O O O O O Si O O Si O Si O O O O O O Si O O O O O O O Si O Si Si Si Si O Si O O O O O Si O O O O Hf O Hf Hf O O O O O O O O O Hf Hf O O O Hf O Hf O O O O Hf O Hf O O O Hf O Hf Hf O O O O Hf Hf Hf O Hf Hf O Hf O O O Hf Hf Hf O O O Hf O Hf O O O O O O O O Hf O O O La O Zr La O O Zr O O O O", "tags": "10100111100101111100001100001000111111010101001000010001111010110101010022122122122221112121112222212211211121221221111211112212122111212111122211111111111", "positions_angstrom": [[4.411, 6.589, 12.031], [8.64, 5.703, 7.564], [1.884, 9.671, 9.113], [5.654, 4.928, 6.755], [6.681, 10.021, 8.864], [5.989, 0.958, 9.156], [1.027, 3.928, 12.144], [4.014, 5.23, 11.236], [1.785, 4.917, 9.302], [6.353, 4.644, 8.201], [8.553, 8.902, 7.446], [1.033, 4.252, 10.518], [1.719, 0.686, 8.545], [8.072, 0.44, 12.411], [9.052, 4.266, 15.423], [9.171, 10.214, 11.538], [4.673, 0.5, 10.014], [0.185, 0.246, 11.774], [2.967, 1.622, 5.976], [2.766, 3.223, 5.665], [8.082, 9.222, 8.944], [2.188, 3.916, 8.034], [7.888, 7.825, 9.8], [1.503, 1.071, 11.479], [8.873, 7.211, 5.417], [7.969, 4.474, 8.411], [9.904, 9.843, 5.405], [2.728, 4.519, 6.619], [8.823, 6.048, 11.681], [0.227, 0.651, 5.946], [0.451, 7.987, 6.787], [4.494, 1.259, 5.483], [7.376, 3.735, 12.006], [9.034, 10.17, 9.862], [8.586, 4.355, 9.842], [2.89, 8.5, 9.191], [1.55, 1.535, 9.889], [5.325, 7.705, 14.39], [8.563, 2.838, 6.023], [1.581, 2.384, 12.414], [8.208, 5.837, 5.994], [6.688, 2.153, 9.99], [2.876, 1.287, 7.57], [5.007, 9.307, 12.375], [8.455, 3.114, 7.637], [5.592, 3.574, 5.889], [1.042, 5.076, 13.244], [9.53, 8.482, 6.233], [0.432, 0.506, 7.562], [6.58, 5.996, 5.946], [1.726, 0.815, 5.284], [3.177, 4.227, 12.155], [4.114, 5.325, 6.88], [0.811, 6.047, 8.573], [7.326, 1.817, 5.608], [8.183, 7.498, 11.399], [2.784, 0.101, 11.73], [4.18, 10.023, 11.215], [5.301, 7.697, 12.813], [1.43, 6.865, 7.321], [6.107, 3.075, 11.212], [1.761, 5.754, 6.17], [8.71, 4.469, 11.44], [3.097, 5.693, 9.925], [8.563, 4.352, 5.338], [5.301, 4.402, 10.682], [5.712, 1.647, 7.722], [3.969, 8.585, 10.278], [5.797, 2.002, 6.151], [9.211, 8.612, 11.932], [2.737, 7.598, 7.951], [9.898, 2.016, 5.642], [8.728, 2.526, 20.83], [10.202, 9.526, 22.214], [2.676, 7.602, 14.673], [10.203, 2.526, 22.214], [2.364, 7.775, 21.111], [7.243, 7.752, 18.932], [0.998, 4.274, 22.582], [3.477, 6.025, 20.826], [7.756, 2.51, 17.082], [6.198, 6.027, 20.633], [9.056, 0.777, 22.643], [3.805, 4.276, 22.641], [8.726, 6.029, 20.83], [5.116, 2.571, 16.618], [6.172, 2.576, 18.46], [3.919, 8.222, 16.131], [0.997, 7.776, 22.585], [8.398, 7.871, 15.242], [6.197, 9.526, 20.633], [5.976, 9.668, 18.53], [7.492, 4.167, 19.047], [0.978, 5.843, 18.481], [0.951, 2.525, 20.626], [6.246, 0.775, 22.59], [3.48, 2.526, 20.826], [9.057, 7.778, 22.643], [4.951, 2.524, 22.216], [1.308, 5.886, 16.553], [7.615, 0.777, 21.118], [3.804, 0.776, 22.64], [3.715, 1.303, 14.563], [5.065, 9.848, 16.047], [7.616, 4.277, 21.116], [9.544, 6.303, 17.98], [5.706, 6.32, 18.542], [1.202, 9.636, 18.394], [0.948, 9.524, 20.627], [9.89, 9.168, 17.573], [0.949, 6.026, 20.628], [9.058, 4.278, 22.642], [8.492, 7.784, 17.165], [7.613, 7.777, 21.12], [2.367, 4.274, 21.111], [2.285, 0.742, 19.054], [2.035, 5.807, 14.821], [3.756, 0.99, 16.584], [2.271, 2.267, 16.776], [4.948, 9.525, 22.217], [1.798, 7.733, 18.902], [6.931, 5.84, 16.942], [2.252, 4.339, 19.022], [5.184, 4.58, 16.168], [2.365, 0.776, 21.11], [10.202, 6.026, 22.214], [5.899, 3.725, 14.409], [6.246, 4.275, 22.587], [3.484, 4.452, 14.974], [4.949, 6.024, 22.217], [6.201, 2.525, 20.632], [8.739, 0.619, 17.325], [5.237, 2.154, 12.161], [4.732, 8.133, 18.276], [3.804, 7.776, 22.639], [4.918, 0.838, 18.405], [0.997, 0.777, 22.582], [7.455, 0.772, 18.993], [10.479, 1.033, 18.106], [8.683, 0.689, 15.336], [1.344, 2.534, 18.456], [3.476, 9.526, 20.827], [8.726, 9.527, 20.83], [6.245, 7.776, 22.592], [7.196, 9.524, 14.541], [6.82, 7.568, 12.245], [8.687, 4.463, 17.359], [8.145, 2.692, 14.327], [9.85, 3.599, 12.161], [2.562, 9.645, 16.867], [4.145, 2.931, 13.712], [10.396, 3.927, 18.188], [4.328, 6.309, 16.731], [7.365, 9.563, 17.051], [5.103, 4.382, 18.266]]}, "run_times": ["melt and quench of 2 cells with the learned potential PET-MAD, 64 runs (155 atoms): 3,767 to 5,596 s each on 4 vCPUs (AMD EPYC, Intel Xeon).", "r²SCAN relaxation, 128 runs (155 atoms): 109 to 782 s each on 16 vCPUs (AMD EPYC, Intel Xeon).", "HSE06 single point, 3 runs (155 atoms): 532 to 714 s each on 16 vCPUs (AMD EPYC, Intel Xeon)."]}